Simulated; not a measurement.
{"formula": "HgMnSe2", "space_group": "R-3m", "property": "orbital make-up of the electronic states", "method": {"name": "r²SCAN+rVV10, with Löwdin's projections of the states", "program": "our DFT code", "known_error": "In our tests on 61 crystals, our DFT code and VASP agreed within 0.05 eV on a centre and 1 point on a share nine times in ten, but another choice of orbitals often changes a share by 10 to 60% of itself, and typically moves a centre by 0.1 eV, or by 0.3 for an early metal's d and 0.7 for a metal's p."}, "notes": ["Our DFT code projects the states on free atoms' orbitals, made orthogonal by Löwdin's method, and our own script averages over energy, so counts and shares are approximate.", "A shell's centre is the mean energy of the middle 80% of its filled states, over all its element's atoms, and its marks are the means around their 10% and 90% points. Its count includes its share of the bonds, so a formally empty shell has one too.", "Energies are from the Fermi level, and states are counted down to −12 eV, or −17 for Hg 5d and Se 4p. A shell may have gaps between its marks, so its centre is a mean and needn't be a level. Weight in a distant band can pull a mark far out, and the centre too.", "Densities of states are of both spins, and are converged to about 5%, except beside narrow peaks and in dips. Those at the Fermi level are averaged over about 0.1 eV, so beside a steep edge they take in its tail.", "The rest of the states lies in shells that aren't named, such as most elements' outer s, or in no orbital, as between the atoms. Most metals' empty p shells aren't projected on, so their neighbours' counts and shares take in part of that weight.", "These states are calculated without spin–orbit coupling, which would split Hg 5d and Se 4p.", "The remaining notes are on the crystal's structure and ground state.", "Without a U, r²SCAN+rVV10 can turn an insulating sulfide or selenide with moments into a metal, as r²SCAN did GaV₄S₈ in our tests, though most such metals had no gap in HSE06 either.", "r²SCAN+rVV10 can give a metal moments that are too large, or that the real one lacks, and can choose the wrong order."], "caution": "The crystal's structure or ground state is in some doubt; see the notes after the results.", "values": {"filled_shells": {"Hg 5d": {"electrons_per_atom": 10.0, "centre_eV": -5.77, "lower_mark_eV": -6.1, "upper_mark_eV": -5.3}, "Mn 3d": {"electrons_per_atom": 5.3, "centre_eV": -3.66, "lower_mark_eV": -5.1, "upper_mark_eV": -2.1}, "Se 4p": {"electrons_per_atom": 4.6, "centre_eV": -3.35, "lower_mark_eV": -5.6, "upper_mark_eV": -1.1}}, "states_at_the_fermi_level_per_eV_per_atom": 0.16, "mean_states_per_eV_per_atom_in_ranges_from_the_fermi_level": {"−1.5 to 0 eV": 0.44, "−0.3 to 0 eV": 0.16, "0 to 0.3 eV": 0.15, "0 to 1.5 eV": 0.57}, "shares_at_the_fermi_level_percent": {"Se 4p": 76, "Mn 3d": 15, "the rest": 9}, "states_at_the_fermi_level_per_eV_per_atom_of_its_element": {"Hg 5d": 0.002, "Mn 3d": 0.097, "Se 4p": 0.25}}, "structure": {"cell": {"a": 3.523, "c": 25.727}, "sites": [["Hg", "3a", 0, 0, 0], ["Mn", "3b", 0, 0, 0.5], ["Se", "6c", 0, 0, 0.2216]], "relaxed_in": "r²SCAN+rVV10", "starting_structure": "a calculated one from the Alexandria database"}, "ground_state": {"method": "r²SCAN+rVV10", "program": "our DFT code", "energy_above_hull_meV_per_atom": 98, "magnetic_order": "ferromagnetic", "kind_of_order_is_decided_in_this_method": false}, "notes_on_the_results": {"notes": ["Within 1.5 eV of the Fermi level the density of states, per eV and atom and averaged over about 0.1 eV, is highest (1.09) at the upper end of that range. Within 1.5 eV of the Fermi level it is lowest (0.13) at +0.10 eV.", "The remaining notes are on the crystal's structure and ground state.", "The crystal's strongest bonds, judged by their lengths, formed layers before its relaxation, and now form a three-dimensional network.", "Another structure of this formula, one built by analogy with a form of ZnMnSe₂, in space group R3m, lies 59 meV per atom below the crystal.", "The magnetic order is undecided, since the lowest states are too close to rank with confidence."]}, "run_times": {"this_property": ["Our DFT code, r²SCAN+rVV10 single point with density of states (4 atoms, 12×12×12 k-mesh, 22×22×22 k-mesh for the density of states, spin-polarised): 55 s on 16 vCPUs (Intel Xeon)."]}}